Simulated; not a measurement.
{"formula": "MgZn7O8", "space_group": "P3m1", "property": "thermal expansion", "method": {"name": "the quasi-harmonic approximation to first order (Grüneisen's relation), by finite displacements in r²SCAN", "program": "The DFT code for the forces and stresses, with our own scripts for the phonons and their sums", "known_error": "In our test of r²SCAN on 31 insulators without moments, mostly simple and all bonded in three dimensions, the mean coefficient near 300 K was typically 9% from the measured one, and nine in ten were within 20%, while the seven whose axes were compared, all uniaxial, were typically 1 × 10⁻⁶/K off along an axis and 4 at worst, which a crystal that expands more may exceed."}, "notes": ["The phonons are frozen waves at 2 special wavevectors, in supercells of up to 64 atoms, with the crystal pulled and pushed by up to 0.8%.", "The modes and the stiffness are kept as at 0 K, so above 300 K a real crystal's coefficient usually rises further than these do.", "The full quasi-harmonic approximation, which lets the crystal soften as it swells and here, as a simplification, takes each frequency as a straight line in the strain, tends to overshoot in insulators.", "The listed modes are at the volume of 0 K, and their Grüneisen parameters are for pressure from all sides. A single mode's is less sure than a group's, above all at a low frequency.", "Left out are defects, melting and other changes of phase, and any anharmonicity beyond the modes' shift with strain.", "A mean coefficient is over the directions, and at one temperature unless a range is named. The bulk moduli are Reuss's bound. Those at 0 and 300 K are the static lattice's at those temperatures' volumes, so they have only the softening that comes from swelling. The modes are grouped by frequency, and their Grüneisen parameters are weighted by heat capacity. Those, the thermal pressures and any compliances are at the volume of 0 K with zero-point motion, and the mean coefficient is the thermal pressure over three times the modulus there.", "Wavevectors q are in the reciprocal axes of the conventional cell.", "The remaining notes are on the crystal's structure and ground state.", "The gap of an oxide of Zn, Cd, In or tetravalent Sn in r²SCAN is often half the real one."], "caution": "Some of these results are doubtful; see the notes after them.", "structure": {"cell": {"a": 6.478, "c": 5.199}, "sites": [["Mg", "1a", 0, 0, 0], ["Zn", "1b", "1/3", "2/3", 0.4987], ["Zn", "3d", 0.5007, 0.4993, 0.998], ["Zn", "3d", 0.8332, 0.1668, 0.5005], ["O", "1a", 0, 0, 0.3792], ["O", "1b", "1/3", "2/3", 0.8799], ["O", "3d", 0.5001, 0.4999, 0.3796], ["O", "3d", 0.8342, 0.1658, 0.8809]], "relaxed_in": "r²SCAN", "starting_structure": "a calculated one from the Materials Project"}, "values": {"mean_linear_expansion_at_300_K_1e-6_per_K": 4.0, "expansion_by_axis_at_300_K_1e-6_per_K": {"a": 4.5, "b": 4.5, "c": 3.0}, "thermal_pressure_by_axis_at_300_K_MPa_per_K": {"a": 1.8, "b": 1.8, "c": 1.6}, "compliances_at_0_K_per_TPa": {"S11 + S12": 4.58, "S13": -2.32, "S33": 7.12}, "mean_linear_expansion_by_temperature_1e-6_per_K": {"100 K": null, "200 K": 2.2, "300 K": 4.0, "400 K": 4.9, "500 K": 5.4, "700 K": 5.9, "1000 K": 6.2, "1300 K": 6.3}, "mean_linear_expansion_from_300_to_1000_K_1e-6_per_K": 5.6, "fully_quasi_harmonic_expansion_at_300_K_1e-6_per_K": 4.1, "mean_gruneisen_parameter_at_300_K": 0.62, "mean_frequency_by_half_of_the_modes_cm-1": {"lower": 166, "upper": 485}, "gruneisen_parameter_by_half_of_the_modes": {"lower": -0.1, "upper": 1.7}, "part_of_mean_expansion_by_half_of_the_modes_1e-6_per_K": {"lower": -0.4, "upper": 4.4}, "thermal_pressure_at_300_K_MPa_per_K": 1.7, "zero_point_swelling_percent_of_volume": 0.73, "volume_at_300_K_Å3_per_atom": 11.91, "density_at_300_K_g_per_cm3": 5.32, "static_bulk_modulus_GPa": 146, "bulk_modulus_at_0_K_GPa": 143, "bulk_modulus_at_300_K_GPa": 142, "heat_capacity_at_constant_pressure_at_300_K_J_per_K_mol_atoms": 19.9, "specific_heat_at_300_K_J_per_g_K": 0.521, "calculated_wavevectors": [{"at": "q = (0, 0, 1/4)", "percent_of_zone": 25.0, "modes_as_cm-1_and_gruneisen_parameter": [[42, -1.2], [42, -1.2], [92, -1.3], [92, -1.3], [101, 1.1], [101, -1.4], [105, -1.3], [105, -1.3], [112, -0.8], [112, -0.8], [118, -0.7], [133, -0.8], [141, -0.5], [141, -0.5], [157, -0.2], [157, -0.2], [171, -0.07], [243, 0.94], [253, 1.07], [254, 1.04], [254, 1.04], [306, 0.96], [320, 0.99], [320, 0.99], [402, 2.01], [402, 2.01], [421, 1.99], [421, 1.99], [428, 1.89], [428, 1.89], [433, 1.94], [443, 1.79], [449, 1.85], [449, 1.85], [464, 1.83], [470, 1.64], [470, 1.64], [487, 1.68], [514, 1.76], [514, 1.76], [534, 1.31], [541, 1.27], [543, 1.36], [543, 1.36], [546, 1.4], [546, 1.4], [547, 1.27], [583, 1.26]]}, {"at": "q = (1/2, 0, 1/4)", "percent_of_zone": 75.0, "modes_as_cm-1_and_gruneisen_parameter": [[80, -1.3], [82, -1.2], [84, -1.2], [85, -1.3], [105, -1.1], [109, -1.1], [115, -0.9], [126, -0.8], [135, -0.2], [139, -0.1], [148, -0.1], [151, -0.2], [156, 0.1], [165, 0.2], [171, 0.1], [176, 0.58], [188, 0.95], [214, 0.74], [232, 1.11], [239, 1.13], [239, 1.14], [291, 0.9], [296, 0.97], [309, 0.94], [408, 1.93], [414, 1.91], [414, 2.01], [421, 1.93], [427, 1.92], [441, 1.79], [441, 1.92], [455, 1.76], [460, 1.75], [465, 1.71], [469, 1.68], [480, 1.68], [482, 1.69], [494, 1.7], [504, 1.7], [515, 1.75], [524, 1.35], [528, 1.42], [531, 1.31], [535, 1.3], [548, 1.33], [549, 1.36], [567, 1.25], [591, 1.34]]}]}, "ground_state": {"method": "r²SCAN", "program": "dft", "energy_above_hull_meV_per_atom": 12, "magnetic_order": "none"}, "notes_on_the_results": {"notes": ["As a check, a set that samples the zone more coarsely (2 special wavevectors, in supercells of up to 32 atoms) gives a mean coefficient of 4.4 × 10⁻⁶/K and a mean Grüneisen parameter of 0.68, both at 300 K. Along an axis the two sets' coefficients differ by up to 0.5 × 10⁻⁶/K. Both sets were chosen by the learned potentials PET-OMAD and PET-MAD, which give 4.4 and 4.4 × 10⁻⁶/K for the mean coefficient at 300 K, on structures that the potentials relaxed and DFT didn't.", "At 100 K these wavevectors give a mean coefficient of −0.5 × 10⁻⁶/K, which may be far off and isn't counted as a result, since they stand poorly for the lowest modes.", "In the coarser set of wavevectors, the Grüneisen parameters of the groups of modes differ by up to 0.10, and their mean frequencies by up to 1%.", "Modes with a negative Grüneisen parameter, which stiffen as the crystal swells, take 1.7 × 10⁻⁶/K from the mean coefficient, which is 30% of what the rest adds. In the coarser set that share is 24%. They lie at 98 cm⁻¹ on average, with 83% of their kinetic energy on Zn.", "In DFT the crystal has no imaginary mode at the wavevectors that were calculated for these numbers, near the volume that zero-point motion gives it. It is stable throughout the zone in the learned potentials PET-OMAD, PET-MAD and PET-OMat, on structures that the potentials relaxed and DFT didn't.", "A separate calculation of its harmonic spectrum, by frozen waves, found no imaginary mode at its own wavevectors."]}, "run_times": {"this_property": ["The learned potential PET-OMAD, relaxation, and quasi-harmonic phonons in supercells (16-atom unit cell): 2.4 min on 4 vCPUs (AMD EPYC).", "The learned potential PET-MAD, relaxation, and quasi-harmonic phonons in supercells (16-atom unit cell): 3.2 min on 4 vCPUs (AMD EPYC).", "The learned potential PET-OMat, relaxation, and quasi-harmonic phonons in supercells (16-atom unit cell): 2.5 min on 4 vCPUs (AMD EPYC).", "r²SCAN single point, 32 runs (16 atoms, 150 k-points): 11 to 21 s each on 4 vCPUs (AMD EPYC), summing to 8.7 min.", "r²SCAN single point, 384 runs: from 12 s (32 atoms, 60 k-points) to 74 s (64 atoms, 45 k-points) on 16 vCPUs (AMD EPYC), summing to 3.8 h.", "Together these used 62 vCPU-hours."]}}